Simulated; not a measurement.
{"formula": "K2CdCr2O8·2H2O", "space_group": "P-1", "property": "surface energy and band edges", "of": {"face": "(0 0 1)", "termination": "H, with 2 O at 0.19 Å beneath it as cut"}, "method": {"name": "r²SCAN on a slab, with HSE06 for the band edges that are marked so", "program": "dft", "known_error": "In our tests on ten faces, ionisation energies were on average 0.4 eV off in HSE06 and 0.8 in r²SCAN, and up to 1.1 and 1.7 too low (MgO), and seven faces' affinities 0.3 and 0.4 eV off on average, and up to 0.9 and 1.2; the surface energy is untested."}, "notes": ["The slab is bare and stoichiometric. A learned potential (PET-OMat) chose its cut and starting positions, from which r²SCAN relaxed it, with its middle held. A reconstruction may have been missed.", "The remaining notes are on the crystal's structure and ground state.", "In a chromate or an alkali metal's vanadate, the gap in r²SCAN can be too wide, as four were by 15 to 23% in our tests."], "structure": {"cell": {"a": 5.906, "b": 6.417, "c": 7.573, "alpha": 109.42, "beta": 96.54, "gamma": 109.66}, "sites": [["K", "2i", 0.3532, 0.7043, 0.241], ["Cd", "1a", 0, 0, 0], ["Cr", "2i", 0.3234, 0.6531, 0.7595], ["O", "2i", 0.0681, 0.9727, 0.2895], ["O", "2i", 0.1101, 0.6805, 0.8799], ["O", "2i", 0.2395, 0.366, 0.6202], ["O", "2i", 0.355, 0.8118, 0.6314], ["O", "2i", 0.4103, 0.26, 0.0829], ["H", "2i", 0.0621, 0.1474, 0.6832], ["H", "2i", 0.1254, 0.1276, 0.4016]], "relaxed_in": "r²SCAN", "starting_structure": "a calculated one from the Open Quantum Materials Database", "slab": {"atoms": 57, "thickness_A": 20.7, "surface_cell": {"a": 5.91, "b": 6.42, "gamma": 109.7}}}, "values": {"surface_energy_J_per_m2": 0.19, "ionisation_energy_eV": 7.36, "electron_affinity_eV": 4.35, "ionisation_energy_hse06_eV": 8.11, "electron_affinity_hse06_eV": 3.96, "gap_at_face_eV": 3.01, "tensile_surface_stress_averaged_over_directions_N_per_m": 0.3, "outer_atoms_move_out_from_slab_middle_A": {"H": -0.26}}, "ground_state": {"method": "r²SCAN", "program": "dft", "energy_above_hull_meV_per_atom": 0, "magnetic_order": "none"}, "notes_on_the_results": {"notes": ["The cut breaks 5.6 K–O (2.80 Å) bonds per nm², besides 5.6 H···O (1.70 Å) hydrogen bonds, for the two new faces together."]}, "run_times": {"this_property": ["The learned potential PET-OMat, first guess at the structure, which DFT may not use (19 atoms): 14 s on 4 vCPUs (AMD EPYC).", "The learned potential PET-OMat, screening and relaxations of candidate slabs, 3 runs (at most 128 atoms): from 1.9 min (1 face) to 16 min (17 faces) on 16 vCPUs, summing to 20 min.", "r²SCAN relaxation in a fixed cell, 6 runs (cell with vacuum): from 27 s (57 atoms, 6 k-points, 7 steps) to 82 s (114 atoms, 6 k-points, 6 steps) on 16 vCPUs (Intel Xeon), summing to 4.2 min.", "r²SCAN single point, 8 runs (cell with vacuum): from 19 s (38 atoms, 6 k-points) to 86 s (114 atoms, 6 k-points) on 16 vCPUs (Intel Xeon), summing to 4.5 min.", "r²SCAN single point, 4 runs: from 16 s (19 atoms, 48 k-points) to 31 s (38 atoms, 6 k-points, cell with vacuum) on 4 vCPUs (Intel Xeon), summing to 88 s.", "r²SCAN single point with band energies, 3 runs (cell with vacuum): from 27 s (57 atoms, 16 k-points, bands at 29 k-points) to 1.7 min (114 atoms, 6 k-points, bands at 17 k-points) on 16 vCPUs, summing to 3.0 min.", "r²SCAN single point with band energies, 2 runs (19 atoms, bands at 1 k-point): 11 s (24 k-points) and 12 s (36 k-points) on 4 vCPUs (Intel Xeon).", "HSE06 single point with band energies (19 atoms, 24 k-points, bands at 3 k-points): 32 s on 16 vCPUs (Intel Xeon).", "HSE06 single point, 3 runs (cell with vacuum): from 25 s (38 atoms, 6 k-points) to 99 s (76 atoms, 4 k-points) on 16 vCPUs, summing to 2.7 min.", "Together these used 9.4 vCPU-hours.", "These runs were for 3 cuts of its faces together."]}}